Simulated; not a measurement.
{"formula": "C13H14N4O3S", "space_group": "P-1", "property": "relaxed structure and formation energy", "method": {"name": "r²SCAN+rVV10", "program": "dft", "known_error": "On molecular and organic crystals with hydrogen in our tests, none with a Hubbard U, it put 14 formation energies 0.1 eV per atom below their measured enthalpies, and made volumes 5% too small, on average. Its competing phases and elements may have used any of our builds. Put on one zero, their energies agreed within 0.13 meV per atom in nine of ten, but about one magnetic run in fifty ended in another state."}, "notes": ["The hull is built from a list of measured and predicted phases of these elements, in the same method. Most of those were relaxed by a learned potential and then loosely by DFT, which in a few left the potential's cell as it was.", "The formation energy leaves out zero-point energy, which matters with so much hydrogen, and in our tests those of compounds rich in N–H bonds lay 0.06 to 0.19 eV per atom below their measured enthalpies.", "The cohesive energy is relative to free atoms, and not to free molecules.", "An organic compound can lie far above the hull and still keep, since its bonds change only over high barriers.", "The groups are judged by their atoms' distances, and leave out bonds to metals.", "A label such as C1 counts that element's sites, in the structure's order.", "The formation energy is relative to graphite, H₂ molecules, O₂ molecules, N₂ molecules and orthorhombic S₈.", "Our list of phases has no other structure of this formula, so none was compared.", "In a crystal of molecules, the gap in r²SCAN+rVV10 was typically 35 to 45% narrower than by G₀W₀ in our tests."], "values": {"formation_energy_eV_per_atom": -0.221, "energy_above_hull_meV_per_atom": 196, "cohesive_energy_eV_per_atom": 4.9, "band_gap_eV": 3.28, "gap_is_direct": false, "least_direct_gap_eV": 3.31, "density_g_per_cm3": 1.52, "volume_Å3_per_atom": 9.55, "magnetic_order": "none", "covalent_groups_of_non_metals_per_formula_unit": {"C7H4NO3S": 1, "C6H10N3": 1}, "dimensions_of_bonding": 0, "is_polar": false, "nearest_neighbours_Å": {"H–N": 1.02, "C–H": 1.08, "C–O": 1.24, "C–N": 1.32, "C–C": 1.38, "O–S": 1.45}, "neighbours": {"C1, C2, C4, C5 and C11": "1 H at 1.08 Å and 2 C at 1.38 to 1.40 Å (C–C–C 117 to 121°)", "C3": "2 C at 1.38 and 1.39 Å (122° apart) and 1 S at 1.77 Å", "C6": "3 C (1 at 1.38, 1 at 1.39 and 1 at 1.49 Å)", "C7": "1 O at 1.24 Å, 1 N at 1.35 Å and 1 C at 1.49 Å", "C8 and C10": "3 H at 1.09 to 1.10 Å and 1 C at 1.48 to 1.49 Å", "C9 and C12": "1 N at 1.33 to 1.35 Å and 2 C at 1.38 to 1.49 Å", "C13": "3 N (1 at 1.32, 1 at 1.34 and 1 at 1.37 Å)", "H1, H2, H3, H4, H5, H6, H7, H10, H11, H12 and H14": "1 C at 1.08 to 1.10 Å", "H8 and H13": "1 N at 1.02 to 1.05 Å, facing 1 N at 1.80 to 1.93 Å (N–H···N 170 to 174°)", "H9": "1 N at 1.03 Å, facing 1 O at 1.74 Å (N–H···O 175°)", "O1 and O3": "1 S at 1.45 Å", "O2": "1 C at 1.24 Å", "N1": "1 C at 1.35 Å and 1 S at 1.63 Å (C–N–S 112°)", "N2": "1 H at 1.05 Å and 2 C at 1.35 and 1.37 Å (C–N–C 122°)", "N3": "2 H at 1.02 and 1.03 Å (120° apart) and 1 C at 1.32 Å", "N4": "2 C at 1.33 and 1.34 Å (119° apart)", "S": "2 O at 1.45 Å (115° apart), 1 N at 1.63 Å and 1 C at 1.77 Å"}, "lowest_mixture_of_other_formulas": [{"formula": "C", "share_of_atoms": 0.343}, {"formula": "NH4CH2O2N", "space_group": "Ibam", "share_of_atoms": 0.314, "formation_energy_eV_per_atom": -0.731, "structure_is_from": "the Materials Project"}, {"formula": "(NH4)2S", "space_group": "Fm-3m", "share_of_atoms": 0.236, "formation_energy_eV_per_atom": -0.377, "structure_is_from": "OQMD"}, {"formula": "(NH4)2SO4", "space_group": "Pna2_1", "share_of_atoms": 0.107, "formation_energy_eV_per_atom": -0.92, "structure_is_from": "the Materials Project"}], "energy_above_that_mixture_meV_per_atom": 196}, "structure": {"cell": {"a": 6.971, "b": 7.16, "c": 13.842, "alpha": 99.8, "beta": 96.58, "gamma": 97.55}, "sites": [["C", "2i", 0.036, 0.2379, 0.1799], ["C", "2i", 0.0312, 0.1789, 0.3477], ["C", "2i", 0.0533, 0.0073, 0.6936], ["C", "2i", 0.0508, 0.9502, 0.8599], ["C", "2i", 0.0749, 0.3015, 0.2822], ["C", "2i", 0.0952, 0.072, 0.7951], ["C", "2i", 0.1894, 0.277, 0.8201], ["C", "2i", 0.2974, 0.7016, 0.1688], ["C", "2i", 0.3941, 0.9053, 0.1967], ["C", "2i", 0.42, 0.6965, 0.5832], ["C", "2i", 0.4315, 1.0008, 0.2953], ["C", "2i", 0.4743, 0.8124, 0.6843], ["C", "2i", 0.4695, 0.8272, 0.8566], ["H", "2i", 0.0704, 0.3363, 0.1306], ["H", "2i", 0.0632, 0.2277, 0.4271], ["H", "2i", 0.0879, 1.0013, 0.939], ["H", "2i", 0.1371, 0.4493, 0.3128], ["H", "2i", 0.1774, 0.6858, 0.1084], ["H", "2i", 0.2424, 0.6521, 0.2319], ["H", "2i", 0.2823, 0.7305, 0.5491], ["H", "2i", 0.3496, 0.5901, 0.7477], ["H", "2i", 0.3542, 0.5985, 0.9165], ["H", "2i", 0.402, 0.6111, 0.1415], ["H", "2i", 0.3892, 0.9312, 0.3547], ["H", "2i", 0.401, 0.5431, 0.584], ["H", "2i", 0.446, 0.8198, 0.9985], ["H", "2i", 0.5303, 0.7333, 0.5369], ["O", "2i", 0.0568, 0.735, 0.4072], ["O", "2i", 0.241, 0.3631, 0.9067], ["O", "2i", 0.2644, 0.1734, 0.5726], ["N", "2i", 0.2135, 0.3552, 0.7391], ["N", "2i", 0.4267, 0.7301, 0.761], ["N", "2i", 0.425, 0.7382, 0.9287], ["N", "2i", 0.4438, 0.9895, 0.1225], ["S", "2i", 0.1187, 0.2064, 0.6374]], "relaxed_in": "r²SCAN+rVV10", "before_relaxation": {"source": "a measured one from the Crystallography Open Database", "space_group": "P-1", "cell": {"a": 7.264, "b": 7.382, "c": 13.752, "alpha": 98.67, "beta": 95.03, "gamma": 100.57}, "sites": [["C", "2i", 0.024, 0.2224, 0.1748], ["C", "2i", 0.0315, 0.1549, 0.3412], ["C", "2i", 0.0559, 0.0267, 0.6995], ["C", "2i", 0.0649, 0.9599, 0.8648], ["C", "2i", 0.0692, 0.2784, 0.2757], ["C", "2i", 0.1045, 0.084, 0.8001], ["C", "2i", 0.1997, 0.2852, 0.8237], ["C", "2i", 0.3045, 0.704, 0.18], ["C", "2i", 0.3989, 0.9057, 0.2042], ["C", "2i", 0.4036, 0.7056, 0.5802], ["C", "2i", 0.4419, 0.9978, 0.3014], ["C", "2i", 0.4652, 0.8205, 0.68], ["C", "2i", 0.4742, 0.8295, 0.8529], ["H", "2i", 0.0542, 0.31, 0.1318], ["H", "2i", 0.0639, 0.193, 0.4106], ["H", "2i", 0.0975, 0.9982, 0.9343], ["H", "2i", 0.1277, 0.4048, 0.3009], ["H", "2i", 0.2022, 0.6868, 0.126], ["H", "2i", 0.2527, 0.6645, 0.2386], ["H", "2i", 0.2677, 0.6958, 0.5636], ["H", "2i", 0.362, 0.625, 0.7518], ["H", "2i", 0.389, 0.634, 0.9175], ["H", "2i", 0.3966, 0.6285, 0.1596], ["H", "2i", 0.4069, 0.9349, 0.3544], ["H", "2i", 0.4307, 0.5804, 0.5801], ["H", "2i", 0.453, 0.795, 0.981], ["H", "2i", 0.4716, 0.7649, 0.5311], ["O", "2i", 0.0433, 0.7232, 0.3998], ["O", "2i", 0.2581, 0.3658, 0.9091], ["O", "2i", 0.2591, 0.1943, 0.5763], ["N", "2i", 0.217, 0.3665, 0.7422], ["N", "2i", 0.4252, 0.7372, 0.7592], ["N", "2i", 0.4352, 0.7418, 0.9269], ["N", "2i", 0.4404, 0.9894, 0.1279], ["S", "2i", 0.1217, 0.2228, 0.6424]]}}, "measured": ["The calculation began from the structure of COD 7203550 (Banerjee et al., CrystEngComm, 2006, doi:10.1039/b608926g)."], "notes_on_the_results": {"notes": ["DFT reaches this structure both by itself and after a learned potential has taken the relaxation's first steps. No distortion of lower symmetry was looked for, except any that an order of spins or orbitals brings, so the crystal may be unstable against one.", "Its volume ends 6% smaller than in the measured structure from which it began. The calculation leaves out thermal and zero-point expansion.", "The strongest bonds, judged by their lengths, form separate C₆H₁₀N₃ and C₇H₄O₃NS groups, and the shortest contact between those is H–O at 1.74 Å. Between atoms other than H it is O–N at 2.77 Å.", "No moments survive from a start with parallel spins.", "The band gap is indirect, from the zone-boundary point k = (0.5, 0, −0.5) to Γ. The least direct gap lies at a point near k = (0.29, 0.06, −0.17). Here k is in the reciprocal axes of the conventional cell."]}, "run_times": {"relaxation_and_ground_state": ["The learned potential PET-MAD, first guess at the structure, which DFT may not use (70 atoms): 60 s on 4 vCPUs (AMD EPYC).", "r²SCAN+rVV10 single point, 2 runs (70 atoms, 18 k-points, spin-polarised): 12 to 41 s each on 16 vCPUs.", "r²SCAN+rVV10 relaxation, 5 runs (70 atoms): from 10 s (18 k-points, 2 steps) to 47 s (18 k-points, 16 steps) on 16 vCPUs (AMD EPYC), summing to 1.9 min.", "r²SCAN+rVV10 single point with band energies, 3 runs (70 atoms, 18 k-points): from 11 s (bands at 32 k-points) to 27 s (bands at 82 k-points) on 16 vCPUs (AMD EPYC), summing to 51 s.", "Together these used 62 vCPU-minutes."]}}